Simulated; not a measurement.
{"formula": "V8CrAl2", "space_group": "C2/m", "property": "plasma frequency and Fermi velocity", "method": {"name": "r²SCAN", "program": "The DFT code and BoltzTraP2 26.3.1", "known_error": "In our tests on 28 metals, its plasma frequencies missed the measured ones by 13% in the median and were mostly too high, most of all in the magnets Fe and FeSn, at 1.7 and 2.6 times the measured."}, "notes": ["BoltzTraP2 interpolated the bands from 4000 irreducible k-points. The sums over the Fermi surface are at 300 K, without spin–orbit coupling. The plasma frequency is Drude's, unscreened. All electrons are taken to have one mean free path λ, which isn't calculated. Correlations that make electrons heavier are left out.", "These are the figures of the magnetic order that is given, and can change much with that order.", "The remaining notes are on the crystal's structure and ground state.", "r²SCAN puts the magnetic metals Cr, Fe and Co too low in energy beside many of their compounds, so one that has been made can seem unstable, most of all where that element is among its competing phases.", "r²SCAN can give a metal moments that are too large, or that the real one lacks, and can choose the wrong order."], "values": {"plasma_frequency_eV": 1.94, "rms_fermi_velocity_1e5_m_per_s": 1.79, "resistivity_times_mean_free_path_1e-16_ohm_m2": 26.0, "lowest_plasma_frequency_eV": 1.24, "highest_plasma_frequency_eV": 2.46, "resistivity_times_mean_free_path_along_best_axis_1e-16_ohm_m2": 16.7, "resistivity_times_mean_free_path_along_worst_axis_1e-16_ohm_m2": 52.6}, "structure": {"cell": {"a": 12.859, "b": 4.823, "c": 4.911, "beta": 99}, "sites": [["V", "4i", 0.0956, 0, 0.5434], ["V", "4i", 0.4989, 0, 0.7339], ["V", "8j", 0.1599, 0.2506, 0.0613], ["Cr", "2a", 0, 0, 0], ["Al", "4i", 0.3062, 0, 0.4307]], "relaxed_in": "r²SCAN", "starting_structure": "a calculated one from the Alexandria database"}, "ground_state": {"method": "r²SCAN", "program": "dft", "energy_above_hull_meV_per_atom": 149, "magnetic_order": "antiferromagnetic"}, "notes_on_the_results": {"notes": ["The plasma frequency is 2.46 eV along b, 1.91 along c and 1.24 normal to the bc plane, with a root mean square of 1.94. On their own k-mesh, these sums have 0.61 states per eV and atom at the Fermi level.", "The resistivity times λ is 16.7 × 10⁻¹⁶ Ω m² along b, 27.4 at 3° from c and 52.6 at 3° from the normal to the bc plane, with a harmonic mean of 26.0."]}, "run_times": {"this_property": ["r²SCAN single point with band energies, 23 runs (22 atoms, 288 k-points, spin-polarised): from 68 s (bands at 75 k-points) to 2.9 min (bands at 364 k-points) on 16 vCPUs (AMD EPYC), summing to 54 min.", "BoltzTraP2, band interpolation and Boltzmann transport, 4 runs (22 atoms): from 8 s (24 bands, 75 irreducible k-points) to 15 s (28 bands, 1,437 irreducible k-points) on 4 vCPUs (Intel Xeon), summing to 40 s.", "BoltzTraP2, band interpolation and Boltzmann transport (22 atoms, 28 bands, 4,000 irreducible k-points): 71 s on 32 vCPUs (AMD EPYC).", "Together these used 15 vCPU-hours."]}}